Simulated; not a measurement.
{"material": "amorphous Ge₃₆Si₂₇Te₃₇", "nominal_atomic_percent": {"Ge": 36.0, "Si": 27.0, "Te": 37.0}, "how_its_cells_were_made": "A learned potential (a NEP) cooled 6 melts of about 100 atoms (starting temperature 1200 K) at 0.7 K/ps, under 0.3 GPa, and another, PET-MAD, annealed them. VASP, in r²SCAN+rVV10 without spin, then relaxed each glass's atoms and volume at 0 K. The melts were cooled under a load, which was chosen to bring six trial glasses near their measured densities. So fast a quench leaves more disorder than a real glass has, and the composition may really crystallise or unmix.", "cell": "Number 1 of 6. One cell's values scatter about the glass's.", "atoms_in_the_cell": {"Ge": 36, "Si": 27, "Te": 37}, "structure": {"method": "A learned potential's quench, last relaxed in r²SCAN+rVV10 by our DFT code.", "cubic_cell_side_angstrom": 14.077, "positions_angstrom": {"Ge": [[4.3, 13.68, 4.42], [2.54, 7.53, 10.6], [9.85, 12.83, 5.95], [8.34, 1.04, 1.31], [8.87, 12.99, 8.2], [2.25, 2.7, 5.42], [2.87, 3.78, 10.36], [1.52, 10.54, 3.93], [0.32, 6.64, 10.33], [3.38, 9.77, 2.48], [5.75, 12.95, 11.97], [7.53, 5.17, 9.59], [1.78, 9.1, 6.01], [6.26, 2.14, 7.56], [1.89, 12.87, 4.87], [7.47, 10.46, 1.89], [2.76, 4.53, 0.36], [8.51, 0.71, 11.23], [2.86, 5.17, 5.76], [5.86, 12.41, 5.88], [3.08, 6.54, 12.87], [13.51, 6.3, 8.08], [8.58, 3.64, 4.04], [6.56, 13.73, 7.87], [2.72, 9.78, 9.66], [0.98, 6.76, 6.15], [10.4, 5.3, 0.07], [1.05, 10.47, 7.92], [4.53, 13.35, 1.92], [11.98, 4.26, 7.86], [8.22, 4.03, 13.13], [3.98, 5.9, 9.54], [10.84, 10.04, 13.87], [0.56, 4.34, 11.09], [4.55, 11.08, 13.08], [4.47, 6.35, 7.18]], "Si": [[0.91, 1.21, 2.06], [4.6, 8.19, 3.83], [11.78, 7.09, 3.99], [5.59, 10.22, 6.88], [2.45, 10.83, 11.78], [4.16, 8.56, 6.09], [5.15, 12.77, 9.58], [6.42, 8.9, 10.19], [12.96, 1.09, 5.83], [13.45, 10.68, 2.55], [0.57, 4.14, 13.49], [5.06, 11.08, 1.38], [9.24, 11.32, 9.86], [2.98, 13.55, 9.11], [0.85, 9.49, 12.98], [10.62, 0.99, 5.45], [5.95, 6.63, 10.64], [4.98, 10.45, 9.12], [11.9, 8.04, 7.99], [8.5, 9.22, 9.16], [8.02, 12.05, 11.8], [1.59, 12.74, 7.32], [12.67, 10.25, 8.04], [0.05, 0.14, 4.0], [13.33, 7.89, 12.07], [10.36, 7.9, 9.75], [11.18, 8.87, 11.75]], "Te": [[13.1, 6.24, 14.06], [3.7, 2.8, 12.6], [10.39, 0.69, 9.42], [2.06, 13.19, 1.1], [10.48, 6.98, 6.13], [9.9, 1.87, 13.2], [6.8, 2.85, 10.61], [11.36, 9.2, 2.68], [12.28, 12.94, 2.78], [3.81, 5.84, 3.4], [8.01, 9.49, 6.69], [12.8, 2.89, 10.12], [5.2, 2.0, 5.0], [13.37, 2.11, 0.3], [6.79, 9.7, 12.6], [9.19, 2.7, 6.65], [9.35, 7.61, 13.34], [1.7, 13.25, 11.34], [7.07, 3.52, 1.44], [10.49, 1.96, 3.11], [5.73, 0.66, 14.0], [0.09, 6.5, 3.67], [13.47, 3.5, 5.56], [10.07, 5.39, 10.12], [7.0, 8.16, 3.12], [9.98, 5.76, 2.76], [7.86, 12.48, 4.12], [13.54, 11.27, 0.02], [11.86, 11.3, 10.26], [3.34, 1.95, 8.46], [5.71, 6.41, 13.13], [13.77, 0.16, 8.04], [12.01, 11.33, 5.84], [2.8, 2.71, 2.57], [7.02, 5.67, 7.04], [9.58, 12.45, 13.67], [2.02, 8.17, 0.78]]}}, "density": {"method": "The volume that VASP's r²SCAN+rVV10 gave after the learned potential's quench.", "known_error": "It was about 4% under the measured density in 32 chalcogenide glasses and films.", "g_per_cm3": 4.82}, "thermal_conductivity": {"method": "Calculated by the harmonic theory of Allen and Feldman, in r²SCAN+rVV10 without spin, by our plane-wave PAW DFT code. That relaxed the cell's atoms again at its volume, to 0.003 eV/Å, and found its force constants by perturbation theory, at 300 eV and Γ. They were interpolated to 4×4×4 wavevectors. The long-ranged forces of the Born charges are left out in this cell, where the filled and empty levels at that k-point, which may be a defect's, lie within 0.5 eV, and the levels there are smeared by 0.05 eV. A mode's diffusivity sums its couplings to the others by the heat flux, and we gave that sum's delta function a Gaussian's standard deviation of 0.44 meV, which is four spacings of the lower half of the modes. The modes have Bose–Einstein statistics, and the structure is frozen at every temperature. Anharmonicity, the long free paths of sound waves, any electrons' heat and a film's interfaces are left out.", "known_error": "It usually reads low, and it failed its check on changes. For about 35 chalcogenide glasses and films at room temperature, it gave a median of about 0.75 of the measured value, and 0.6 to 1.15 for eight in ten. Most bulk selenides read about 0.7, as did Ge₂Sb₂Te₅, the best-measured film, while one laboratory's films and two Te-rich glasses mostly read high. It followed the changes among bulk Ge–Ga–Se glasses, but among like tellurides it did worse than assuming none. Other temperatures are unchecked, and many such glasses soften or crystallise below 600 K.", "at_300_k_w_per_m_k": 0.202, "along_x_y_and_z_at_300_k_w_per_m_k": [0.199, 0.197, 0.211], "by_temperature_w_per_m_k": {"100 K": 0.178, "150 K": 0.191, "200 K": 0.197, "250 K": 0.2, "300 K": 0.202, "400 K": 0.204, "500 K": 0.205, "600 K": 0.205}}, "run_times": ["r²SCAN+rVV10 relaxation, perturbation theory and Allen–Feldman sums in our DFT code (100 atoms): 764 s on 16 vCPUs (AMD EPYC)."]}